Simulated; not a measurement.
{"formula": "BaAg2S2", "space_group": "P-3m1", "property": "point defect", "of": {"defect": "Ag on Ba's site"}, "method": {"name": "r²SCAN supercell at one k-point, searched from several starting structures in PBEsol, corrected for its size, and set against HSE06's band edges", "program": "VASP 6.6.1, with our DFT code for the band edges and the permittivity, and pydefect 0.10.1 for the correction"}, "notes": ["Charges from +1 to −3 were calculated, in a supercell of 50 atoms whose images lie 10.5 Å apart. There, at one mean-value k-point, away from Γ, VASP relaxed 17 defect structures with PBEsol, and then, with r²SCAN, the best at each charge that the defect held. A relaxation stops, often at its first step in the second functional, once it is predicted to gain under 4 meV more in the first or 8 meV in the second, and that gain is counted. One that runs out of steps may have up to 50 meV left. The size correction (after Kumagai and Oba) uses a static permittivity of 13.4 to 15.9 by axis.", "Only the nearest neighbours are listed, so longer bonds may be left out.", "The remaining notes are on the crystal's structure and ground state.", "A real form can lie above another if it is made at high pressure or temperature. DFT can also misrank two forms, as r²SCAN puts rutile above anatase, and hcp Co above bcc.", "r²SCAN puts Cu's and Ag's filled d levels too high, so such a compound's gap is typically 0.6 to 1.1 eV too narrow, and can close."], "caution": "Some of these results are doubtful; see the notes after them.", "structure": {"cell": {"a": 4.385, "c": 7.241}, "sites": [["Ag", "2d", "1/3", "2/3", 0.3764], ["Ba", "1a", 0, 0, 0], ["S", "2d", "1/3", "2/3", 0.7441]], "relaxed_in": "r²SCAN", "starting_structure": "a measured one from the Crystallography Open Database"}, "values": {"stable_charges": null, "transition_levels": null, "formation_energy_with_fermi_level_at_valence_band_top_eV": null, "formation_energy_with_fermi_level_in_mid_gap_eV": null}, "ground_state": {"method": "r²SCAN", "program": "our DFT code", "energy_above_hull_meV_per_atom": 26, "magnetic_order": "none"}, "notes_on_the_results": {"notes": ["The band edges are HSE06's, by our DFT code, 2.0 eV apart. Aligned by the mean electrostatic potential, HSE06's valence-band top lies 0.47 eV below r²SCAN's, and its conduction-band bottom 0.19 eV above r²SCAN's, whose gap is 1.30 eV with the supercell's settings. Unless it is said below, a deep level stays put while those edges move, so its depth changes by that edge's shift.", "The defect's levels aren't settled, since at a charge of +1 the whole cell rearranged. Started from the same rearrangement, the perfect supercell gains nothing that matters in PBEsol, so the rearrangement is the defect's own, and reaches too far for this cell.", "The study goes on without counting those runs of the defect, so none of the numbers below is settled. That leaves no calculated state at a charge of +1, though one there may be stable. It may lie far lower, so any formation energy below may be far too high, and any charge beyond those that were calculated is a guess. As the Fermi level rises through the gap, the defect's charge goes from 0 to −1. (0/−1) is shallow: no deeper state of its hole was found, and a hydrogen-like model with a calculated band mass of 0.73 free-electron masses binds it by roughly 0.044 eV.", "At a charge of −1, it has 3 S at 2.63 Å and 5 Ag at 3.01 to 3.89 Å, where Ba had 6 S at 3.14 Å and 6 Ag at 3.72 Å (of which 1 Ag is now 4.57 Å away and 3 S are now 3.76 to 3.88 Å away), and lies 1.0 Å off the site.", "Formation energy, not settled: 0.58 eV with the Fermi level in mid-gap (1.52 eV at the valence-band top and −0.40 eV at the conduction-band bottom), under the conditions of growth that favour the defect most, with chemical potentials, counted from the elements at 0 K, of −0.11 eV for Ag and −4.63 eV for Ba, in equilibrium with solid BaS from the Materials Project, solid BaAg₈S₅ from the Materials Project and solid Ba₂Ag₈S₇ from the Materials Project. Under the conditions that favour it least, it costs 0.11 eV more. Where the energy is below zero, the defect would form until it had moved the Fermi level. These energies put the crystal 7 meV per atom above its competing phases of other formulas, which is within the functional's error, so it is taken as level with them, which narrows the chemical potentials' range or fixes them.", "At a charge of +1 at least one starting structure didn't settle, or rearranged the whole cell, and is left out. Where Ag has a partly filled d or f shell, its levels are less sure, since r²SCAN misplaces such a shell.", "These further numbers aren't settled. A state at a charge of +1 isn't counted, since the whole cell rearranged. If it is counted, then by r²SCAN's own states, at +1 and −1, (+1/−1) lies 0.37 eV above the valence-band top.", "The remaining notes are on the crystal's structure and ground state.", "The crystal lies 26 meV per atom above another structure of this formula, one from our own calculations in space group R-3."], "on_the_method": {"known_error": "This sort of defect wasn't checked systematically, but donors' levels deeper than 0.1 eV were 0.4 eV from measured ones on average, and anion vacancies' 0.6 eV; formation energies were 0.5 eV off for Schottky and Frenkel pairs, nearly all in halides, and a like calculation of neutral oxygen vacancies was 0.8 eV off."}}, "run_times": {"this_property": ["Our DFT code, r²SCAN single point (5 atoms, 108 k-points): 7 s on 4 vCPUs (Intel Xeon).", "Our DFT code, HSE06 single point (5 atoms, 144 k-points): 25 s on 16 vCPUs (Intel Xeon).", "Our DFT code, r²SCAN single point with band energies (5 atoms, 196 k-points, bands at 4 k-points): 9 s on 4 vCPUs (Intel Xeon).", "Our DFT code, r²SCAN DFPT Γ-point phonons, permittivity and Born charges with their ground state (5 atoms, 240 k-points, further k-points of its own for the field's response): 23 s on 16 vCPUs (AMD EPYC).", "pydefect, finite-size charge corrections, 17 runs: 2 to 3 s each on 4 vCPUs, summing to 43 s.", "Its runs, timed or not, include those on the perfect crystal, and any on an element, but not those behind its hull of competing phases."]}}